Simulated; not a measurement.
{"formula": "Y4Ti2Nb2O15", "space_group": "Imm2", "property": "effective masses", "method": {"name": "r²SCAN without spin–orbit coupling or phonons, as the bare bands' conductivity masses, averaged over each edge's carriers at 300 K", "program": "The DFT code and BoltzTraP2 26.3.1"}, "notes": ["A carrier's mass is the harmonic mean over directions.", "The distance to the next band is the least at one k-point, among the states within 0.1 eV of the edge.", "A density-of-states mass gives the effective density of states at 300 K, and can lie under the conductivity mass where a band isn't parabolic.", "Coordinates of k are in the reciprocal axes of the conventional cell.", "The remaining notes are on the crystal's structure and ground state.", "In a wide-gap oxide of Ti, V, Nb, Ta, Mo or W, the gap in r²SCAN is typically 0 to 15% below the measured edge of absorption, by our tests."], "caution": "Some of these results are doubtful; see the notes after them.", "structure": {"cell": {"a": 7.14, "b": 7.277, "c": 10.229}, "sites": [["Y", "4c", 0.2483, 0, 0], ["Y", "4d", 0, 0.2446, 0.2443], ["Ti", "4c", 0.2346, 0, 0.5086], ["Nb", "4d", 0, 0.2377, 0.7444], ["O", "2a", 0, 0, 0.1256], ["O", "2a", 0, 0, 0.4001], ["O", "2a", 0, 0, 0.6341], ["O", "2a", 0, 0, 0.8606], ["O", "2b", 0, 0.5, 0.0658], ["O", "2b", 0, 0.5, 0.3688], ["O", "2b", 0, 0.5, 0.6688], ["O", "8e", 0.2024, 0.3008, 0.8626], ["O", "8e", 0.2293, 0.2295, 0.6117]], "relaxed_in": "r²SCAN", "starting_structure": "a calculated one from the Alexandria database"}, "values": {"electron_mass_mₑ": 4.2, "electron_masses_by_direction_mₑ": {"along a": 2.7, "along b": 4.3, "along c": 9.1}, "electron_density_of_states_mass_mₑ": 3.7, "effective_density_of_conduction_states_at_300_K_per_cm3": 1.8e+20, "conduction_bottom_at": "Γ", "distance_to_the_next_conduction_band_eV": 0.05, "hole_mass_mₑ": 2.7, "hole_masses_by_direction_mₑ": {"along b": 1.9, "along a": 2.9, "along c": 4.4}, "hole_density_of_states_mass_mₑ": 3.8, "effective_density_of_valence_states_at_300_K_per_cm3": 1.8e+20, "valence_top_at": "zone-boundary point k = (0.5, 0.5, 0)", "distance_to_the_next_valence_band_eV": 0.05}, "ground_state": {"method": "r²SCAN", "program": "dft", "energy_above_hull_meV_per_atom": 66, "magnetic_order": "none"}, "notes_on_the_results": {"on_the_method": {"known_error": "We have no test on bands as narrow as its electrons', whose masses depend strongly on the functional, and whose real carriers often hop as small polarons, while in our tests the holes' masses of nine semiconductors were 13% off HSE06's."}}, "run_times": {"this_property": ["r²SCAN single point with band energies, 5 runs (23 atoms, 48 k-points): from 11 s (bands at 38 k-points) to 59 s (bands at 320 k-points) on 16 vCPUs (AMD EPYC), summing to 3.2 min.", "BoltzTraP2, band interpolation and Boltzmann transport (23 atoms, 9 bands, 507 irreducible k-points): 6 s on 4 vCPUs (AMD EPYC).", "Together these used 51 vCPU-minutes."]}}